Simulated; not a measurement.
{"formula": "BaYbFe4O7", "space_group": "P2_1", "property": "magnetic ground state among collinear orders", "method": {"name": "r²SCAN+U (U = 2.5 eV on Fe)", "program": "dft", "known_error": "On oxides and halides with a U in our tests, it told rightly whether a magnet has a net moment or is an antiferromagnet in 158 of 184, missed measured ordered moments by 0.3 μB on average, and gave an order to 10 of 11 that really have none."}, "notes": ["The moments are spins alone, and a site's is that within a sphere whose radius is about 0.4 of its atom's shortest bond.", "A label such as Fe2 counts that element's sites, in the structure's order.", "The values with spin–orbit coupling rest on a further run, with no atom moved and the spins started along c. All the others leave it out.", "r²SCAN binds trivalent Yb too weakly, by about 0.6 eV for each Yb atom beyond its usual error, and divalent YbCl₂ by 0.4, in our tests against measurement. It also puts Yb's filled 4f levels too high, which narrows the gap of a compound of divalent Yb or closes it.", "Beside the open 4f shell of trivalent Ce, Eu or Yb, the gap in r²SCAN+U usually opens at the 4f levels, and was 4 to 8 times too narrow in our tests on five oxides.", "With a U, an order of the d orbitals can distort a crystal far more than it really does."], "caution": "Some of these results are doubtful; see the notes after them.", "structure": {"cell": {"a": 6.232, "b": 9.126, "c": 6.285, "beta": 91.11}, "sites": [["Ba", "2a", 0.2363, 0, 0.2676], ["Yb", "2a", 0.2447, 0.2521, 0.7501], ["Fe", "2a", 0.0113, 0.8738, 0.771], ["Fe", "2a", 0.2384, 0.6273, 0.4911], ["Fe", "2a", 0.2845, 0.6313, 0.9715], ["Fe", "2a", 0.4987, 0.8706, 0.7339], ["O", "2a", 0.0279, 0.243, 0.4579], ["O", "2a", 0.0488, 0.7795, 0.0383], ["O", "2a", 0.2254, 0.4968, 0.7379], ["O", "2a", 0.2352, 0.4969, 0.2322], ["O", "2a", 0.2458, 0.0007, 0.7197], ["O", "2a", 0.4356, 0.2199, 0.0527], ["O", "2a", 0.461, 0.7716, 0.4431]], "relaxed_in": "r²SCAN+U (U = 2.5 eV on Fe)", "starting_structure": "a calculated one from the Materials Project"}, "values": {"magnetic_order": "ferrimagnetic", "kind_of_order_is_decided_in_this_method": true, "net_moment_μB_per_formula_unit": 0.0, "site_moments_μB": {"Yb": 0.79, "Fe2": 3.33, "Fe3": -3.28, "Fe1": -3.7, "Fe4": 3.24, "O4": -0.08, "O5": -0.1, "O2": -0.19, "O7": 0.13, "O1": -0.08}, "with_spin_orbit": {"sizes_of_spin_moments_μB": {"Yb": 0.72, "Fe": {"from": 3.23, "to": 3.7}, "O": {"from": 0.0, "to": 0.19}}, "net_spin_moment_μB_per_formula_unit": 0.09}, "without_it_on_the_same_k_points": {"sizes_of_spin_moments_μB": {"Yb": 0.79, "Fe": {"from": 3.24, "to": 3.7}, "O": {"from": 0.0, "to": 0.19}}, "net_spin_moment_μB_per_formula_unit": 0.0}, "list_of_orders": [{"order": "spins opposed in none of the Fe–Fe pairs at 2.80 Å, all at 2.99 Å, all at 3.21 Å, all at 3.35 Å and none at 3.38 Å", "energy_meV_per_magnetic_atom": -31}, {"order": "spins opposed in none of the Fe–Fe pairs at 2.80 Å, all at 2.99 Å, all at 3.21 Å, none at 3.35 Å and all at 3.38 Å", "energy_meV_per_magnetic_atom": -27}, {"order": "spins opposed in none of the Fe–Fe pairs at 2.80 Å, all at 2.99 Å, none at 3.21 Å, all at 3.35 Å and all at 3.38 Å", "energy_meV_per_magnetic_atom": -24}, {"order": "spins opposed in none of the Fe–Fe pairs at 2.80 Å, half at 2.99 Å, all at 3.21 Å, half at 3.35 Å and half at 3.38 Å", "energy_meV_per_magnetic_atom": -23}, {"order": "parallel spins", "energy_meV_per_magnetic_atom": 0}, {"order": "the ground state's order (spins opposed in all of the Fe–Fe pairs at 2.80 Å, none at 2.99 Å, all at 3.21 Å, all at 3.35 Å and none at 3.38 Å)", "energy_meV_per_magnetic_atom": 21}]}, "ground_state": {"method": "r²SCAN+U", "program": "dft", "energy_above_hull_meV_per_atom": 30}, "notes_on_the_results": {"notes": ["By their coarse meshes of k-points, the list's energies can be several meV off.", "The crystal's relaxation began in space group I-4 with 13 atoms in the primitive cell, and didn't keep that symmetry.", "One compound that might be among its lowest competing phases, Yb₄Fe₉O₁₇ (structure by analogy, space group C2, with 30 atoms in its primitive cell), went uncalculated, so the energy above the hull may be too low.", "The lowest calculated mixture of competing phases rests on the fitted energy of Fe, with which that metal's compounds are usually off by 0.1 eV for each of its atoms, and seldom by over 0.3. Alloys and other metal-rich compounds of Fe are left out in r²SCAN+U, and one of them might lower the mixture.", "Fe spins are opposed in all of the Fe3–Fe4 pairs at 2.98 Å and in all of the Fe2–Fe3 pairs at 3.03 Å.", "This is the lowest state found from 25 collinear starts. The list's distances and energies, per Yb or Fe atom, are from rougher runs with fewer k-points, on the structure relaxed from parallel spins. With the two compared states relaxed and with the full k-points, this state lies 60 meV per Yb or Fe atom below parallel spins. The order that is lowest in the list was relaxed too, and ended clearly higher. The list leaves out further states, from −21 up.", "This order ends lower than in the list, after a relaxation that strains the crystal by up to 2.4% and shifts atoms by up to 0.20 Å.", "The electrons with a U may settle in several states, and this is the lowest that a search found in this cell. The orbitals with a U have less symmetry than the starting structure, and the atoms were free to follow. A run that starts from free atoms' orbitals, with high parallel spins, ends instead in a metal. That lies 22 meV per atom above the lowest state that a search of the orbitals finds, with both on a starting guess that a learned potential had relaxed and DFT hadn't.", "The ground state's band edges weren't searched for again with spin–orbit coupling, so its gap with that may be too wide."]}}